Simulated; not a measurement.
{"step": "Zn(C2H5)2* → Zn(C2H5)* + C2H5*", "covered_by": "Me-amd*, 4 in the cell, or 2.5 a nm²", "abbreviations": {"Me-amd": "N,N'-dimethylacetamidinate, C4H9N2"}, "face": "Ir(111)", "about": "Part of a network of reactions for the thermal atomic layer deposition of Ir on itself. The slab was cut from the crystal at rev-vdW-DF2's lattice (a = 3.859 Å), and is 11.1 Å thick, with its lowest 67% of atoms held. In rev-vdW-DF2's tests of this slab with Cl, CO and an adatom, a finer k-mesh than the energies' moved an energy of adsorption by up to 0.02 eV (1.0%), a wider cell (where the site was the same) by 0.05 eV (2.3%), and more held layers by 0.06 eV (2.9%), where the percentages are of those energies' mean size.", "method": "Plane-wave PAW DFT in our DFT code. rev-vdW-DF2 made the structures and vibrations, from starts that learned potentials proposed, and r²SCAN+rVV10, optB88-vdW and RPBE are single points on those structures. optB88-vdW is close kin to rev-vdW-DF2, so their agreement shows little. RPBE has no dispersion, so it binds large fragments too weakly, to the slab and to each other. A star marks what is adsorbed. Energies are electronic, with no zero-point energy unless they say so. PET-MAD ran with D3 dispersion. The slab is Ir150, with its lowest 100 atoms held, in a cell of 1.61 nm² by 30 Å, with a dipole correction. Its k-mesh is 2×2 shifted for structures and 3×3 shifted for energies, which are extrapolated from a Gaussian smearing of 0.2 eV. Each energy had a search for lower electronic states. rev-vdW-DF2's also tested for a magnet, and the other methods have spin only where it found one. In a bond or a structure the slab's atoms are marked (s) and the layer's (l), and z is from the slab's highest atom under the layer alone. Atoms count as bonded within 1.22 times the sum of their covalent radii plus 0.1 Å, and hollows of different stacking aren't told apart. Wavenumbers are with the slab held still, so by the reduced mass the stretch of a bond to one of its atoms is too low, by up to about half where that atom is much the lighter. The layer is held still too, so the stretch of a heavy atom's bond to one of its light atoms can be several times too low. The layer's copies are spectators, and whatever the equation names is added to them. Every structure has that same count, which stay whole on the slab but are arranged anew, and its energy is taken against the layer alone, as its own search arranged it, which needn't be the lowest way. What is added can squeeze the spectators into the rest of a small cell, which can cost more than on a wide face at this coverage. Only a metal atom that is added, bare or in a complex, may bond to spectators, and not if one of its ligands is their like. Any other bond to one counts as another species, and so as another step. Whether such a layer would form, or last at a process's temperature, isn't tested here. Each reactant and product is at its lowest found, in a cell of its own with the whole layer. But Zn(C2H5)2* was sought by landing the free molecule, so a lower form may lie behind a barrier. A path may pass through such a form, and the values still count from the given one.", "the_layer_alone_in_rev-vdW-DF2": {"copies_by_their_bonds": {"N to 1 Ir (×2)": 4}}, "search": "The learned potential PET-MAD began 18 scans and 40 guesses with the bonds half made, tried tops in 112 further arrangements of the spectators, and refined the lowest. DFT tried 3 of its lowest paths, and a lower one may exist. Moves between sites, of the spectators too, are taken to be faster than the step.", "known_errors": ["Against 15 barriers of small molecules on Ru, Rh, Ir and NiAl, derived from measurements (three are those of functionals that match molecular beams, one of them RPBE), the mean absolute error was 0.41 eV (46% of the mean size) in rev-vdW-DF2, 0.50 (55%) in r²SCAN+rVV10, 0.35 (39%) in optB88-vdW and 0.16 (18%) in RPBE. On average rev-vdW-DF2 put the 7 from the gas 0.56 eV (77%) too low, the 5 splittings on the surface 0.29 eV (31%) too low and the 3 recombinations 0.28 eV (22%) too high. In rev-vdW-DF2, 29 differences between them of over 0.2 eV (0.87 on average) were 58% off, and 86% had the right sign. So rev-vdW-DF2 missed our pass mark (0.2 eV and 25%, with differences under 50% off and 85% right in sign). RPBE met it. Trends between faces are barely tested. No measured case had a halogen, a precursor or a large ligand, or was on Mo or a silicide.", "In all 26 whole reactions that were checked against tabulated enthalpies (of metal halides, carbonyls and RuO₄), all four methods put the way from the gaseous precursor to the film too far uphill, by a mean 1.6 to 1.9 eV a molecule (47% to 57% of the mean size). Their spread doesn't show this error, and how it's shared among the steps is unknown.", "That check is of clean faces. Among spectators only two values were checked, water's binding among O on Ru and CO's barrier to burning among O on Rh (with 0.44 of a layer, against the measured 0.5), and the mean absolute error was 0.18 eV (20% of the mean size) in rev-vdW-DF2, 0.33 (37%) in r²SCAN+rVV10, 0.18 (21%) in optB88-vdW and 0.27 (30%) in RPBE. These are too few for a pass.", "A lower arrangement may exist. A fragment that is no step's reactant has seldom had such a start.", "Of 161 random states and tops on covered faces, a search twice as long from another seed found one lower by over 0.1 eV for 29 (18%), by 1.12 eV at most, and only a higher one for 25. It found one for 1 of the 2 that had none.", "In 14 random cases with no spin in the narrower cells, VASP's r²SCAN+rVV10 gave the saddles' heights over their two ends within 0.008 eV of this program's on average (1.0% of their mean size), and 0.04 eV at worst."], "outcome": "The top is a saddle that was converged on DFT's forces, with a negative curvature along its mode. DFT relaxations from its two sides gave the structures before and after it. Those could stop at 0.05 eV/Å, so either may be a shelf and no true minimum. The saddle's mode hardly changes the reacting Zn–C distance, so it's mainly another motion, such as a turn, a slide or an approach to the slab.", "top_above_the_reactants_eV": {"covered": {"rev-vdW-DF2": 0.05, "r²SCAN+rVV10": 0.04, "optB88-vdW": 0.07, "RPBE": 0.01, "range": "0.06 eV, of values near zero (0.03 eV without RPBE)"}, "clean": {"rev-vdW-DF2": 0.03, "r²SCAN+rVV10": 0.11, "optB88-vdW": 0.01, "RPBE": 0.03}}, "top_above_the_free_molecule_eV": {"covered": {"rev-vdW-DF2": -1.09, "r²SCAN+rVV10": -1.51, "optB88-vdW": -1.23, "RPBE": 1.04, "range": "2.55 eV, 209% of their mean size (0.42 eV without RPBE)", "signs": "differ, but only by RPBE's"}, "clean": {"rev-vdW-DF2": -1.84, "r²SCAN+rVV10": -2.41, "optB88-vdW": -1.8, "RPBE": -0.01}}, "rise_of_the_top_from_the_clean_face_eV": {"rev-vdW-DF2": 0.75, "r²SCAN+rVV10": 0.91, "optB88-vdW": 0.57, "RPBE": 1.05, "range": "0.48 eV, 59% of their mean size (0.34 eV without RPBE)", "signs": "agree"}, "entrance": "PET-MAD pressed the molecule through the layer onto the slab and lifted it off in several ways, and DFT relaxed only the highest point of the lowest one or two, with the height of its centre held and springs that keep its bonds from stretching far, which can raise it. A point whose layer then moved by over 0.8 Å is passed over, so the easiest way in may be lower. It lay 6.3 Å from the slab, and at -0.13 eV against the free molecule in rev-vdW-DF2. So no clear barrier over the gas was seen, but the potential may hide one further in. The layer moved by up to 0.3 Å in that relaxation, so a point further in may lie higher.", "rates": {"about": "By transition-state theory, at kT/h over the highest in free energy of the top and the two sides, with no tunnelling, diffusion or count of equivalent paths. Where two fragments meet, a constant is per site, and is to be multiplied by both coverages. The adsorbate's atoms vibrate harmonically on a rigid slab, with imaginary modes and those under 50 cm⁻¹ raised to that, which understates the entropy of what is loosely bound. They leave out the layer's own vibrations and the entropy of its arrangements. The products apart have no energy here, so no rise to them is counted.", "°C": [200, 300, 400], "forward": {"rev-vdW-DF2_zero_point_change_to_the_top_eV": -0.01, "rev-vdW-DF2_prefactor_over_the_top_at_300_°C_per_s": "2.3e+12", "log10_rate_constant_per_s": {"rev-vdW-DF2": [11.9, 12.0, 12.1], "r²SCAN+rVV10": [12.1, 12.1, 12.2], "optB88-vdW": [11.8, 11.9, 12.0], "RPBE": [12.4, 12.4, 12.4], "range": [0.6, 0.5, 0.4], "range_without_RPBE": [0.3, 0.2, 0.2]}}, "from_the_gas": {"about": "Of an ideal gas that is trapped at every collision, and then either leaves or takes this step, on 15 sites a nm². It assumes a free way to where the path begins, which may be a ready hole in the layer, so the real chance may be orders of magnitude lower.", "collisions_per_site_and_s_at_10_Pa": [7300.0, 6600.0, 6100.0], "log10_chance_per_collision_if_the_way_in_is_free": {"rev-vdW-DF2": [0.0, 0.0, 0.0], "r²SCAN+rVV10": [0.0, 0.0, 0.0], "optB88-vdW": [0.0, 0.0, 0.0], "RPBE": [-16.3, -14.3, -12.8], "range": [16.3, 14.3, 12.8], "range_without_RPBE": [0.0, 0.0, 0.0]}}}, "in_rev-vdW-DF2": {"apart": {"Zn(C2H5)2*": "Zn to 2 Ir", "C2H5*": "C to 1 Ir"}, "along_the_path": {"before": {"eV_against_the_top_on_the_structures_mesh": -0.01, "parting_Zn1–C9_Å": 2.08, "bonded": "Zn to 2 Ir"}, "top": {"eV_against_the_top_on_the_structures_mesh": 0.0, "parting_Zn1–C9_Å": 2.11, "bonded": "Zn to 2 Ir"}, "after": {"eV_against_the_top_on_the_structures_mesh": -0.7, "parting_Zn1–C9_Å": 3.26, "bonded": "Zn to 3 Ir; C to 1 Ir"}}, "at_the_top": {"bonds_to_the_slab_Å": {"Zn1–Ir(s)": [2.54, 2.56]}, "own_bonds_Å": {"Zn1–C2": 2.02, "C2–C5": 1.53, "Zn1–C9": 2.11, "C9–C12": 1.51}, "bader_charge_e": 0.04, "bader_charges_e": {"Zn1": 0.65, "C2": -0.24, "C5": 0.03, "C9": -0.23, "C12": 0.02}, "work_function_eV": {"the_layer_alone": 3.1, "with_it": 3.31}, "wavenumbers_cm-1": "27i 41 57 86 90 98 108 132 163 208 220 233 250 386 462 576 607 854 880 904 910 985 991 1067 1097 1184 1204 1341 1348 1392 1401 1419 1424 1440 1447 2857 2885 2899 2908 2924 2939 2961 2963 2984 2995", "to_the_nearest_spectators_Å": ["H14–H(l) 2.20", "H4–H(l) 2.34", "H15–H(l) 2.54"], "structure_Å": "Zn1 0.00 0.00 2.06; C2 -0.60 1.18 3.58; H3 -1.42 1.81 3.19; H4 0.26 1.84 3.78; C5 -1.02 0.42 4.84; H6 -0.22 -0.23 5.22; H7 -1.90 -0.22 4.65; H8 -1.29 1.11 5.67; C9 0.91 -1.74 2.82; H10 0.11 -1.87 3.57; H11 0.99 -2.67 2.25; C12 2.23 -1.31 3.42; H13 2.16 -0.36 3.97; H14 2.98 -1.18 2.62; H15 2.63 -2.07 4.12; Ir(s) 0.72 -1.22 -0.06; Ir(s) -0.67 1.19 -0.12; H(l) 4.95 -0.38 3.21; H(l) -0.06 3.93 2.76; H(l) 2.46 -4.51 3.45"}}, "notes": ["Some of the clean face's values are from a cell of another width.", "In RPBE the reactant lies above the free molecule at this structure, so barriers and rates from that state mean little there."], "doubts": ["Some of these results are doubtful; see the notes after them."], "notes_on_the_results": {"doubts": ["In rev-vdW-DF2 1 of 4 starts of Zn(C2H5)2* didn't stay as they were. The lowest of those became Zn* + 2 C2H5*, 0.01 eV below the given state, which may be short-lived.", "In rev-vdW-DF2 1 of 4 starts of Zn(C2H5)2* on the clean face didn't stay as they were. The lowest of those became Zn(C2H5)* + C2H5*, 0.65 eV below the given state, which may be short-lived.", "On PET-MAD 100 of 112 starts of Zn(C2H5)2* on the clean face broke up, so it may split as it lands. Its state is only the lowest that stayed whole."]}, "run_times": ["a search for a fragment's layers with the learned potential PET-MAD (270 atoms): 10,262 s on 16 vCPUs (AMD EPYC).", "anneals by molecular dynamics, and relaxations with a learned potential, and not DFT (210 atoms): 48 s on one shared H100.", "relaxations with a learned potential, and not DFT (210 atoms): 1 s on one shared H100.", "rev-vdW-DF2 relaxation of a slab in our DFT code, 4 runs (210 atoms): 426 to 557 s each on 16 vCPUs (AMD EPYC).", "rev-vdW-DF2 single point on a slab in our DFT code, with a search for lower electronic states, 2 runs (210 to 225 atoms): 1,086 to 4,137 s each on 32 vCPUs (Intel Xeon).", "a search for a fragment's poses with the learned potential PET-MAD (165 atoms): 3,845 s on 16 vCPUs (Intel Xeon).", "a search for a step's saddles with the learned potential PET-MAD, 2 runs (165 to 225 atoms): 2,892 to 6,004 s each on 16 vCPUs (AMD EPYC, Intel Xeon).", "a search for a fragment's poses among spectators with the learned potential PET-MAD (225 atoms): 2,913 s on 16 vCPUs (AMD EPYC).", "rev-vdW-DF2 search for a saddle and its ends in our DFT code, with the learned potential PET-MAD choosing the steps (225 atoms): 4,112 s on 16 vCPUs (AMD EPYC).", "r²SCAN+rVV10 single point on a slab in our DFT code, with a search for lower electronic states, 2 runs (210 to 225 atoms): 569 to 612 s each on 32 vCPUs (Intel Xeon).", "optB88-vdW single point on a slab in our DFT code, with a search for lower electronic states, 2 runs (210 to 225 atoms): 194 to 210 s each on 32 vCPUs (Intel Xeon).", "RPBE single point on a slab in our DFT code, with a search for lower electronic states, 2 runs (210 to 225 atoms): 138 to 217 s each on 32 vCPUs (Intel Xeon).", "rev-vdW-DF2 single point on a slab in our DFT code, with a search for lower electronic states (210 atoms): 254 s on 16 vCPUs (Intel Xeon).", "rev-vdW-DF2 force constants of an adsorbate by finite differences in our DFT code, 3 runs (225 atoms): 1,990 to 2,137 s each on 16 vCPUs (Intel Xeon)."]}